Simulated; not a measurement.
{"formula": "Ca3La3(BO3)5", "space_group": "P6_3mc", "property": "vacancy", "of": {"defect": "O vacancy", "site": ["O", "6c", 0.0754, 0.9246, 0.9786], "charge": 0}, "method": {"name": "r²SCAN supercell, relaxed in a fixed cell", "program": "dft", "known_error": "In 25 pure metals the vacancy's energy was 0.3 eV from the measured one on average and up to 1.1 eV off, and O's in twelve oxides 0.8 eV and up to 1.9; no alloy or metallic compound was checked, and of magnetic compounds only two oxides, whose O vacancies were 0.3 and 0.9 eV too high."}, "notes": ["It is in a supercell of 104 atoms that repeats every 10.5 Å.", "In the compound the chemical potential of O is at most its element's, and wherever it is lower, the vacancy costs less by as much.", "Only the neutral defect was calculated, though in a crystal with a gap a charged one may cost less.", "An element's sites are numbered in the order in which the structure lists them.", "The remaining notes are on the crystal's structure and ground state.", "The gap in r²SCAN is typically 20 to 30% too narrow, by our tests."], "values": {"formation_energy_with_its_atom_put_in_its_element_eV": 6.24, "the_same_with_no_atom_moved_eV": 6.39, "element_as": "O₂ molecules", "change_of_net_moment_muB": 0.0}, "structure": {"cell": {"a": 10.52, "c": 6.393}, "sites": [["Ca", "6c", 0.473, 0.527, 0], ["La", "6c", 0.1563, 0.8437, 0.3202], ["B", "2a", 0, 0, 0.4852], ["B", "2b", "1/3", "2/3", 0.3355], ["B", "6c", 0.1989, 0.8011, 0.7863], ["O", "6c", 0.0754, 0.9246, 0.9786], ["O", "6c", 0.2265, 0.7735, 0.9839], ["O", "6c", 0.4096, 0.5904, 0.3351], ["O", "12d", 0.0724, 0.3738, 0.685]], "relaxed_in": "r²SCAN", "starting_structure": "a measured one from the Crystallography Open Database"}, "ground_state": {"method": "r²SCAN", "program": "dft", "energy_above_hull_meV_per_atom": 0, "magnetic_order": "none"}, "notes_on_the_results": {"notes": ["Of the sites that DFT relaxed, the cheapest is O1.", "Relaxing moves the nearest atom, B, by 0.15 Å inwards.", "The crystal's gap in r²SCAN is 4.98 eV, and the vacancy leaves 2.0 electrons in it, about 2.1 eV above the valence band. Its empty levels lie down to about 0.3 eV under the conduction band.", "A learned potential (PET-OMat) gave DFT its first guesses, and found no other low minimum by pushing the atoms around this vacancy. Also relaxed: O2, 0.26 eV higher (its largest move is B's 0.19 Å and its highest filled level lies about 2.2 eV above the valence band); O4, 0.46 eV higher (its largest move is B's 0.15 Å and its highest filled level lies about 1.8 eV above the valence band); O3, 0.61 eV higher (its largest move is B's 0.08 Å and its highest filled level lies about 2.5 eV above the valence band)."]}, "run_times": {"this_property": ["The learned potential PET-OMat, relaxations of a supercell with a vacancy (103 atoms, 4 defect positions): 2.0 min on 16 vCPUs (Intel Xeon).", "r²SCAN relaxation in a fixed cell, 5 runs (2×2×2 k-mesh): from 31 s to 94 s (both of those: 103 atoms, 8 steps) on 16 vCPUs, summing to 4.9 min.", "r²SCAN single point, 14 runs: from 20 s (52 atoms, 54 k-points) to 1.9 min (103 atoms, 2×2×2 k-mesh, spin-polarised) on 16 vCPUs, summing to 13 min.", "r²SCAN single point (52 atoms, 16 k-points): 30 s on 4 vCPUs (Intel Xeon).", "Together these used 5.4 vCPU-hours.", "Its runs, timed or not, include those on the perfect crystal, but not any shared ones behind its element's energy."]}}